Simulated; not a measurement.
{"formula": "SrPb(OH)2Br2", "space_group": "Cm", "property": "Bader charges", "method": {"name": "r²SCAN, with Bader's analysis of the density", "program": "our DFT code", "known_error": "In our tests on over 100 crystals, our DFT code's and VASP's mean charges of an element differed by 0.01 e in the median, and by about 0.3 e at most, in perchlorates, where our DFT code's match a calculation with all the electrons."}, "notes": ["A Bader charge is not an oxidation state: in a salt it's usually smaller, and in an alloy it also counts how the atoms share the space.", "Our own script averages the atoms' charges, and gives any maximum of the density on a bond between two like atoms of a non-metal or metalloid to those atoms.", "The values leave out spin–orbit coupling.", "The remaining notes are on the crystal's structure and ground state.", "The gap in r²SCAN is typically 20 to 30% too narrow, by our tests.", "With spin–orbit coupling a gap in r²SCAN is usually too narrow, so it needn't be nearer the real one than the gap without."], "structure": {"cell": {"a": 11.566, "b": 4.08, "c": 7.511, "beta": 118.02}, "sites": [["Sr", "2a", 0, 0, 0], ["Pb", "2a", 0.3495, 0, 0.4991], ["O", "2a", 0.3748, 0, 0.8259], ["O", "2a", 0.968, 0, 0.6447], ["H", "2a", 0.0389, 0, 0.6109], ["H", "2a", 0.2933, 0, 0.8321], ["Br", "2a", 0.5858, 0, 0.3902], ["Br", "2a", 0.7287, 0, 0.0396]], "relaxed_in": "r²SCAN", "starting_structure": "a calculated one from the Open Quantum Materials Database"}, "values": {"mean_charges_e": {"Sr": 1.63, "Pb": 1.34, "O": -1.29, "H": 0.57, "Br": -0.77}, "mean_basin_volumes_Å3": {"Sr": 18.2, "Pb": 24.2, "O": 16.3, "H": 3.0, "Br": 37.7}}, "ground_state": {"method": "r²SCAN", "program": "our DFT code", "energy_above_hull_meV_per_atom": 0, "magnetic_order": "none"}, "run_times": {"this_property": ["Our DFT code, r²SCAN single point with Bader charges (8 atoms, 240 k-points): 17 s on 4 vCPUs (AMD EPYC)."]}}